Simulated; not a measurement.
{"formula": "Ba4In2Te2S5", "space_group": "P4/mbm", "property": "pair of antisites", "of": {"defect": "Ba and In on each other's sites", "charge": 0}, "method": {"name": "r²SCAN+rVV10 supercell, relaxed in a fixed cell", "program": "dft", "known_error": "It wasn't checked against measurement; in our tests larger cells changed it by up to 0.52 eV, and may change it by more where the two atoms aren't neighbours or leave their sites."}, "notes": ["Two nearby atoms of unlike elements, from among Ba, In and Te, were exchanged in a supercell of 78 atoms that repeats every 11.8 Å, and all atoms were relaxed in the fixed cell.", "Only the neutral defect was calculated, though in a crystal with a gap a charged one may cost less.", "An element's sites are numbered in the order in which the structure lists them.", "The values leave out spin–orbit coupling.", "The remaining notes are on the crystal's structure and ground state.", "The gap in r²SCAN+rVV10 is typically 20 to 30% too narrow, by our tests.", "With spin–orbit coupling a gap in r²SCAN+rVV10 is usually too narrow, so it needn't be nearer the real one than the gap without."], "values": {"energy_to_exchange_two_nearby_atoms_eV": 3.66}, "structure": {"cell": {"a": 8.37, "c": 11.042}, "sites": [["Ba", "4e", 0, 0, 0.2815], ["Ba", "4g", 0.1576, 0.6576, 0], ["In", "4f", 0, 0.5, 0.3396], ["Te", "4h", 0.185, 0.685, 0.5], ["S", "2a", 0, 0, 0], ["S", "8k", 0.3433, 0.8433, 0.1952]], "relaxed_in": "r²SCAN+rVV10", "starting_structure": "a calculated one from the Materials Project"}, "ground_state": {"method": "r²SCAN+rVV10", "program": "dft", "energy_above_hull_meV_per_atom": 0, "magnetic_order": "none"}, "notes_on_the_results": {"notes": ["The cheapest pair is Ba1–In (4.23 Å), whose exchange takes 3.66 eV.", "The mean distance to the atoms that were nearest to each site goes from 3.26 to 2.64 Å with In on Ba1's site (5 S, which end at 2.45 to 2.83 Å) and from 2.45 to 2.84 Å with Ba on In's site (2 S). The distances that shorten by 0.4 Å or more, to under 3.6 Å, are 1 Ba–Te from 3.89 to 3.43 Å, 1 In–S from 3.11 to 2.45 Å, 1 In–S from 3.30 to 2.52 Å, 1 In–S from 3.30 to 2.64 Å and 2 In–S from 3.30 to 2.81 Å. In all, 1 In, 1 Te and 1 S move by 0.6 to 1.0 Å.", "The crystal's gap in r²SCAN+rVV10 is 2.39 eV, and the swap leaves 2.0 empty states in it, about 1.8 eV above the valence band. Its filled levels lie up to about 0.1 eV above the valence band.", "A learned potential (PET-OMat) gave DFT its first guesses, and found no other low minimum by pushing the atoms around this pair, leaving aside any in which it goes back. Also relaxed: Ba2–In (4.19 Å) from a pushed guess, 0.17 eV higher; Ba2–In (4.19 Å) from its first guess, 0.36 eV higher; In–Te (2.82 Å) from a pushed guess, 0.95 eV higher; In–Te (2.82 Å) from its first guess, 1.03 eV higher. Further pairs were relaxed only with that potential, which puts Ba1–Te (3.89 Å) and Ba2–Te (5.53 Å) higher, though it can misrank them."]}, "run_times": {"this_property": ["The learned potential PET-OMat, relaxations of a supercell with an antisite pair (78 atoms, 5 defect positions): 98 s on 16 vCPUs (AMD EPYC).", "r²SCAN+rVV10 relaxation in a fixed cell, 6 runs (78 atoms, 4 k-points): from 42 s (5 steps) to 2.2 min (14 steps) on 16 vCPUs (AMD EPYC), summing to 7.2 min.", "r²SCAN+rVV10 single point, 11 runs (78 atoms): from 36 s to 58 s (both of those: 4 k-points, spin-polarised) on 16 vCPUs (AMD EPYC), summing to 9.1 min.", "r²SCAN+rVV10 single point, 2 runs (26 atoms): 22 s (27 k-points) and 22 s (12 k-points) on 4 vCPUs (AMD EPYC).", "Together these used 4.8 vCPU-hours.", "Its runs, timed or not, include those on the perfect crystal."]}}